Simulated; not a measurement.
{"formula": "LiBa4CuO4(CO3)2", "space_group": "I-42m", "property": "dielectric response", "method": {"name": "r²SCAN perturbation theory, at 0 K", "program": "dft", "known_error": "In our tests against measurements, in r²SCAN, electronic permittivities under 5, in transition metals' compounds, were typically 10% off (4 crystals), and static ones under 20 were 4% off (85, mostly measured at room temperature)."}, "notes": ["In our tests on crystals that have gaps under 1.5 eV and no Pb or Bi, the electronic permittivity was up to 40% off.", "Our six compounds of Cu had electronic permittivities 15 to 38% too high.", "The indices and the reflectance, at normal incidence, hold well below the gap and above the vibrations, and the polarisability is by Clausius and Mossotti's relation. A single permittivity is a mean over directions, and the single index and the reflectance follow from the mean electronic permittivity. The principal indices are listed lowest first, and the birefringence is their spread.", "Tensors have x along a and y in the plane of a and b, and a Born tensor is that of the atom at its site's listed position, with a row for each direction of the field. An element's sites are numbered in the structure's order.", "The listed frequencies are harmonic, at Γ and transverse, with each degenerate set given once. Stability away from Γ wasn't calculated.", "The static permittivity is for a cell that keeps its shape, so it leaves out any part from a piezoelectric strain.", "The remaining notes are on the crystal's structure and ground state.", "In our tests on oxides and fluorides of Cu or Ag that is beyond divalent, the gap in r²SCAN was typically 45 to 65% narrower than HSE06's, which may itself be too wide."], "structure": {"cell": {"a": 5.761, "c": 15.256}, "sites": [["Li", "2a", 0, 0, 0], ["Ba", "8h", 0, 0.5, 0.1178], ["Cu", "2b", 0, 0, 0.5], ["C", "4e", 0, 0, 0.2262], ["O", "4e", 0, 0, 0.1409], ["O", "8i", 0.1381, 0.1381, 0.2666], ["O", "8i", 0.2269, 0.2269, 0.5015]], "relaxed_in": "r²SCAN", "starting_structure": "a calculated one from the Materials Project"}, "values": {"static_permittivity": 18.2, "electronic_permittivity": 3.65, "ionic_permittivity": 14.5, "refractive_index": 1.91, "principal_refractive_indices": [1.844, 1.943, 1.943], "birefringence": 0.099, "reflectance_below_the_gap": 0.098, "electronic_polarisability_Å3_per_formula_unit": 28.4, "static_permittivity_tensor": [[21.0, 0, 0], [0, 21.0, 0], [0, 0, 12.6]], "electronic_permittivity_tensor": [[3.78, 0, 0], [0, 3.78, 0], [0, 0, 3.4]], "born_charges_e": [{"site": "Li", "mean": 1.53, "tensor": [[1.69, 0, 0], [0, 1.69, 0], [0, 0, 1.21]]}, {"site": "Ba", "mean": 2.69, "tensor": [[3.02, 0.06, 0], [-0.04, 2.25, 0], [0, 0, 2.81]]}, {"site": "Cu", "mean": 1.08, "tensor": [[1.62, 0, 0], [0, 1.62, 0], [0, 0, 0.02]]}, {"site": "C", "mean": 2.27, "tensor": [[1.76, 1.47, 0], [1.47, 1.76, 0], [0, 0, 3.28]]}, {"site": "O1", "mean": -1.77, "tensor": [[-1.33, -0.12, 0], [-0.12, -1.33, 0], [0, 0, -2.65]]}, {"site": "O2", "mean": -1.7, "tensor": [[-1.65, -0.54, -0.51], [-0.54, -1.65, -0.51], [-0.47, -0.47, -1.79]]}, {"site": "O3", "mean": -1.89, "tensor": [[-2.02, -0.27, -0.02], [-0.27, -2.02, -0.02], [0, 0, -1.65]]}], "infrared_active_frequencies_cm-1": [62, 79, 81, 114, 138, 152, 172, 186, 187, 201, 213, 237, 292, 386, 404, 458, 572, 675, 692, 862, 1075, 1405, 1457], "permittivity_that_each_adds": [0.7, 4.83, 0.1, 0.25, 2.58, 3.53, 1.19, 0.0, 0.0, 0.01, 0.33, 0.03, 0.06, 0.35, 0.22, 0.0, 0.16, 0.0, 0.0, 0.02, 0.0, 0.1, 0.09], "other_optical_frequencies_cm-1": [99, 110, 145, 166, 168, 226, 242, 251, 462, 580, 672, 1077, 1404], "highest_polar_longitudinal_frequency_cm-1": 1485}, "ground_state": {"method": "r²SCAN", "program": "dft", "energy_above_hull_meV_per_atom": 0, "magnetic_order": "none"}, "notes_on_the_results": {"notes": ["Of the 14.5 that the ions add to the mean permittivity, 4.83 comes from the vibration at 79 cm⁻¹ (kinetic energy 60% Ba and 22% Li), 3.53 from that at 152 cm⁻¹ (45% Ba, 26% O and 23% Cu) and 2.58 from that at 138 cm⁻¹ (57% O, 26% Ba and 12% C). The lowest vibration that adds 0.1 or more is at 62 cm⁻¹ (77% O and 19% Ba), and adds 0.70. The polar vibrations' mean frequency, weighted by what each adds and taken over inverse squares, is 104 cm⁻¹.", "The lowest optical vibration's kinetic energy is 77% O and 19% Ba, and the highest one's 73% C and 27% O."]}, "run_times": {"this_property": ["r²SCAN DFPT Γ-point phonons, permittivity and Born charges with their ground state (18 atoms, 75 k-points, further k-points of its own for the field's response): 60 s on 16 vCPUs (AMD EPYC)."]}}